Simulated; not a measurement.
{"formula": "NaFeAuI5", "space_group": "C2/c", "property": "magnetic ordering temperature, exchange couplings and magnons", "method": {"name": "r²SCAN+U+rVV10 (U = 2.5 eV on Fe) fit to collinear orders' energies, with a classical Monte Carlo", "program": "The DFT code and UppASD 6.0.2", "known_error": "On oxides and fluorides with a U it was mostly too low, and came within a quarter of the measured ordering temperature for 7 of 9 in our first test but only 1 of 11 in a second, where it gave 0.1 to 2 times the measured one, and it was far too high for a ferromagnetic iodide."}, "notes": ["The couplings are from the energies of collinear orders, with the relaxed crystal held. 12 runs were made, in cells of up to 32 atoms. The k-meshes have 8 to 16 points.", "The Curie–Weiss temperature is much rougher than an ordering temperature, and can have the wrong sign where couplings compete.", "With the same couplings, quantum spins S would have mean-field and Curie–Weiss temperatures (S + 1)/S times as large as these classical ones.", "With a U the couplings and magnons may still be too strong. Classical spins order too low, which can hide that in the temperature.", "The values leave out spin–orbit coupling.", "The remaining notes are on the crystal's structure and ground state.", "In our tests on five chlorides and bromides, the gap in r²SCAN with a U was up to 1.5 eV too narrow.", "r²SCAN+U+rVV10 can choose the wrong magnetic order, or give one to a crystal that really has none."], "caution": "Some of these results are doubtful; see the notes after them.", "structure": {"cell": {"a": 11.202, "b": 17.955, "c": 7.443, "beta": 123.15}, "sites": [["Na", "4e", 0, 0.4119, 0.25], ["Fe", "4e", 0, 0.646, 0.25], ["Au", "4a", 0, 0, 0], ["I", "4e", 0, 0.0998, 0.25], ["I", "8f", 0.1267, 0.2801, 0.6104], ["I", "8f", 0.1873, 0.4401, 0.0541]], "relaxed_in": "r²SCAN+U+rVV10 (U = 2.5 eV on Fe)", "starting_structure": "a calculated one from the Alexandria database"}, "values": {"neel_temperature_K": null}, "ground_state": {"method": "r²SCAN+U+rVV10", "program": "dft", "energy_above_hull_meV_per_atom": 93, "magnetic_order": "antiferromagnetic"}, "notes_on_the_results": {"notes": ["The fit is too poor for any of the figures below to be given as a value. Such a misfit comes from couplings of more than two spins, from orbitals that are filled differently in different orders, or from longer couplings than could be fitted.", "They are fitted to E = −Σ J e·e over pairs of unit vectors, so a positive J favours parallel spins. There are 4 couplings, out to 9.1 Å, which take in those of longer bonds. Of the couplings, 2 are too small to tell from none, and taken as none. The fit misses the energies by 2.3 meV per spin, where those energies span 15 meV per spin. The spins are Fe 5.0 μB, by the orders' net moments.", "The chief couplings in meV, each with the first atom's number of such neighbours and how their spins lie: Fe–Fe −3.52 (2 at 6.43 Å, opposed), −3.15 (2 at 9.05 Å, opposed).", "All of one atom's couplings add up to: Fe +13.3 meV. In such a sum each counts as positive where it favours this order. In the model, parallel spins lie 13 meV per spin above this order, with the structure held.", "In the model this order is stable against every small turn, so no spiral, canting or other order lies lower.", "In a classical Monte Carlo (UppASD) it orders at 33 K, against 52 K in mean field. The order's stiffness depends on distant couplings, which stand in for all longer ones, so the Monte Carlo's figure is rough. The Curie–Weiss temperature is −52 K for these classical spins.", "Magnons, by UppASD's linear spin-wave theory without anisotropy: their band is 5.3 meV wide, and long waves travel at 4.9 km/s in the fastest direction and 1.2 in the slowest. But the long waves depend too much on distant couplings for that to be given as a value."]}, "run_times": {"this_property": ["r²SCAN+U+rVV10 single point, 12 runs (spin-polarised): from 8 s (16 atoms, 16 k-points) to 59 s (32 atoms, 8 k-points) on 16 vCPUs, summing to 5.0 min.", "UppASD, classical Heisenberg Monte Carlo temperature scan with the model's ground state and spin waves (2 spins and 4 couplings per cell, supercells of some thousands of spins): 22 s on 16 vCPUs (AMD EPYC).", "Together these used 86 vCPU-minutes."]}}